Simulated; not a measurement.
{"formula": "SmCo2Ge2", "space_group": "I4/mmm", "property": "optical response and colour of a metal", "method": {"name": "r²SCAN", "program": "our DFT code", "known_error": "In our tests on 21 metals, its reflectance near 633 nm missed the measured one by 4 percentage points in the median, but by 19 to 28 in copper, TiN and AuAl₂, and in an earlier test by 38 in VN."}, "notes": ["The spectrum is that of independent particles, without local fields or spin–orbit coupling. The free electrons' damping isn't calculated, but taken as 0.1 eV. The transitions between bands are smeared by 0.1 eV, and their lifetimes, which would smooth peaks and dips, are left out.", "A reflectance is a flat surface's at normal incidence, and the colour is that of its mirror reflection in daylight. They and ε are means over polarisations. The film is free-standing and has that mean ε, and the sunlight is AM1.5G. The sphere is far smaller than the wavelength, and a value for a range is a mean over photon energy.", "These are the figures of the magnetic order that is given, and can change much with that order. The plasma energy and colour can be far off if the moments are false. Its magnetic order, with its orbitals, has less symmetry than the structure, and so adds to any difference between polarisations. Domains, or warmth, would average that part out. The 4f electrons of Sm are held in the core, so every transition from or to them is missing.", "The lowest plasmon is taken as the first energy at which ε₁ rises through zero with an ε₂ under 2, or under 5 if that zero is sharp. The strongest peak of energy loss can lie far higher. Over 8 eV ε₁ often grazes zero, so the plasmon can be many eV wide, and another zero could have counted. Its energy hasn't been tested against measurement.", "The remaining notes are on the crystal's structure and ground state.", "Sm is calculated as trivalent, with its 4f electrons held in the core, so their moment and levels are left out. Its PAW file is pslibrary's, regenerated with an added f projector that was set by agreement with VASP.", "r²SCAN can give a metal moments that are too large, or that the real one lacks, and can choose the wrong order."], "caution": "The crystal's structure or ground state is in some doubt; see the notes after the results.", "structure": {"cell": {"a": 4.052, "c": 9.904}, "sites": [["Sm", "2a", 0, 0, 0], ["Co", "4d", 0, 0.5, 0.25], ["Ge", "4e", 0, 0, 0.3674]], "relaxed_in": "r²SCAN", "starting_structure": "a calculated one from the Materials Project"}, "values": {"unscreened_plasma_energy_of_free_electrons_eV": 3.48, "polarisation_of_plasmon_and_onset": "along c", "lowest_plasmon_eV": 17.34, "interband_onset_eV": null, "reflectance_percent": {"450 nm": 41, "550 nm": 43, "633 nm": 44, "650 nm": 45}, "permittivity_at_633_nm": {"ε1": 2.9, "ε2": 13}, "interband_ε2": {"0.5 eV": 55, "0.75 eV": 29, "1 eV": 21, "1.25 eV": 18, "1.5 eV": 13, "2 eV": 13, "3 eV": 10, "5 eV": 9.9}, "colour_CIELAB": {"L*": 72, "a*": -1, "b*": 2, "C*": 2}, "sunlight_absorbed_by_an_opaque_piece_percent": 49, "daylight_through_a_10_nm_film_percent": 33, "width_of_hyperbolic_range_eV": null, "absorption_of_a_small_sphere_in_water_um2_per_um3": {"400 to 700 nm": 17, "700 to 1350 nm": 8.1}, "mean_interband_ε2_from_800_to_2500_nm": 24}, "ground_state": {"method": "r²SCAN", "program": "our DFT code", "energy_above_hull_meV_per_atom": 0, "magnetic_order_without_4f_moments": "antiferromagnetic"}, "notes_on_the_results": {"notes": ["The free electrons' plasma energy is 3.48 eV (3.1 across c and 4.1 along c). The plasmon is given for light polarised along c, where the crystal conducts best. That polarisation's ε₁ first rises through zero at 1.62 eV, but with an ε₂ of 11 that is too damped to count as a plasmon. The lowest zero that is sharp, or has little loss, is the plasmon at 17.34 eV.", "For light polarised along c, the ε₂ of the transitions between bands is already over 1 at 0.3 eV, the lowest energy that is looked at, so no onset is given. A clear window, in which it stays under 1 just above the plasmon, is looked for only where the plasmon lies under 5 eV.", "At 633 nm, depending on the polarisation, the reflectance runs from 41 to 49%, a contrast of 7 points by the unrounded values.", "The absorption of a small sphere of it in water has no strong, clear peak between 0.5 and 5 eV, but rises to 41 μm² per μm³ by 5 eV. The sphere's plasmon needs ε₁ near −3.5 and a small ε₂.", "From 0.52 eV to 1.62 eV, ε₁ is negative for one polarisation and positive for another, and that is the widest of several such stretches. But to count as hyperbolic it has to be larger in size than ε₂ in both, and no such range is 0.05 eV wide. Within that stretch it comes nearest at 0.69 eV, where ε is −11 + 35i across c and −56 + 38i along c.", "The order of its spins splits polarisations that the structure makes alike, so its contrast between polarisations and any hyperbolic range may owe something to that order, and aren't given as values.", "The remaining notes are on the crystal's structure and ground state.", "In its magnetic order, a distortion strains the crystal by up to 1.1%, which is averaged out in the structure that is given."]}, "run_times": {"this_property": ["Our DFT code, r²SCAN single point with independent-particle optics (10 atoms, 800 k-points, 79 empty bands, spin-polarised): 79 min on 16 vCPUs (AMD EPYC)."]}}